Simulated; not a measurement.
{"formula": "Yb2Be2NiSi2O10", "space_group": "P2_1/c", "property": "band gap and magnetic moments under pressure", "method": {"name": "r²SCAN+U (U = 2.4 eV on Ni), from cells of slightly less and more volume with the shape and atoms relaxed, at 0 K", "program": "dft", "known_error": "In our tests of r²SCAN on nine mostly stiff crystals without moments, the gap's dE/d ln V was on average 1.0 eV from the measured one and its dE/dP 7 meV per GPa, though a soft crystal's error per GPa can be many times that, and those tests say nothing of a magnet's slopes."}, "notes": ["The slopes leave out spin–orbit coupling, which can change them.", "The remaining notes are on the crystal's structure and ground state.", "r²SCAN binds trivalent Yb too weakly, by about 0.6 eV for each Yb atom beyond its usual error, and divalent YbCl₂ by 0.4, in our tests against measurement. It also puts Yb's filled 4f levels too high, which narrows the gap of a compound of divalent Yb or closes it.", "Beside the open 4f shell of trivalent Ce, Eu or Yb, the gap in r²SCAN+U usually opens at the 4f levels, and was 4 to 8 times too narrow in our tests on five oxides.", "r²SCAN+U can choose the wrong magnetic order, or give one to a crystal that really has none."], "caution": "Some of these results are doubtful; see the notes after them.", "values": {"gap_slope_with_pressure_meV_per_GPa": 17.0, "gap_slope_with_log_volume_eV": -2.78, "least_direct_gap_slope_with_log_volume_eV": -2.84, "log_moment_slope_with_log_volume": -0.17, "hydrostatic_bulk_modulus_GPa": 164}, "structure": {"cell": {"a": 4.677, "b": 7.387, "c": 9.866, "beta": 89.9}, "sites": [["Yb", "4e", -0.0005, 0.1062, 0.3271], ["Be", "4e", 0.4589, 0.0863, 0.8363], ["Ni", "2a", 0, 0, 0], ["Si", "4e", 0.5159, 0.2185, 0.577], ["O", "4e", 0.2055, 0.5895, 0.669], ["O", "4e", 0.2424, 0.5796, 0.9741], ["O", "4e", 0.3096, 0.2095, 0.9545], ["O", "4e", 0.3016, 0.6096, 0.3616], ["O", "4e", 0.3023, 0.1542, 0.698]], "relaxed_in": "r²SCAN+U (U = 2.4 eV on Ni)", "starting_structure": "a calculated one from the Materials Project"}, "ground_state": {"method": "r²SCAN+U", "program": "dft", "energy_above_hull_meV_per_atom": 0, "band_gap_eV": 0.37, "band_gap_with_spin_orbit_eV": 0.43, "magnetic_order": "ferrimagnetic"}, "notes_on_the_results": {"notes": ["With 1% less and more volume (steps of 0.01 in ln V), and the shape and atoms relaxed, in the same magnetic order, the pressure changes by +1.68 and −1.59 GPa, which is a bulk modulus of 164 GPa. Each 1% of volume changes a by 0.31%, b by 0.42% and c by 0.26%, and the angles too.", "The r²SCAN+U gap changes by +28 meV when squeezed and by −28 meV when stretched, so dE/d ln V is −2.78 eV and dE/dP is 17.0 meV per GPa.", "The least direct gap changes by +28 meV when squeezed and by −28 meV when stretched, so its dE/d ln V is −2.84 eV and its dE/dP is 17.4 meV per GPa.", "The integral of the spin density's size, which is 0.23 μB per atom, changes by +0.17% when squeezed and by −0.17% when stretched, so d ln m/d ln V is −0.17.", "Its elastic constants didn't settle whether the structure is mechanically stable, and these results are for it with its symmetry kept.", "The remaining notes are on the crystal's structure and ground state.", "The ground state's band edges weren't searched for again with spin–orbit coupling, so its gap with that may be too wide."]}, "run_times": {"this_property": ["r²SCAN+U relaxation in a fixed cell, with its SCF unconverged, 6 runs (34 atoms, 120 k-points, spin-polarised): 3.9 to 5.0 min each on 16 vCPUs (AMD EPYC), summing to 28 min.", "r²SCAN+U relaxation in a fixed cell, 6 runs (34 atoms, 120 k-points, spin-polarised): from 5.8 min (1 step) to 21 min (7 steps) on 32 vCPUs (AMD EPYC), summing to 1.7 h.", "r²SCAN+U relaxation in a fixed cell (34 atoms, 120 k-points, spin-polarised, 4 steps): 7.7 min on 16 vCPUs (AMD EPYC).", "r²SCAN+U single point with band energies, 3 runs (34 atoms, 120 k-points, spin-polarised): from 9.5 min to 11 min (both of those: bands at 34 k-points) on 16 vCPUs (AMD EPYC), summing to 30 min.", "Together these used 73 vCPU-hours."]}}